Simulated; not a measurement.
{"formula": "Y3SbO7", "space_group": "Cmcm", "property": "barrier to an ion's migration", "of": {"ion": "Y", "charge": 3, "mechanism": "vacancy", "path": "the easiest that leads in all three directions"}, "method": {"name": "r²SCAN in a supercell, on paths from nudged elastic bands in the learned potential PET-MAD", "program": "The DFT code, with UPET 0.3.1 and ASE 3.30 for the paths", "known_error": ""}, "notes": ["The barrier is the least energy, above the lowest form of one isolated vacancy, at which the hops that were found join into one network in three directions. The energy to make the vacancy, its binding to other defects, and zero-point motion are left out.", "The supercell has 88 atoms and repeats every 10.5 Å, with the crystal's lattice held. The vacancy is made by removing Y³⁺, against a uniform background charge, so no polaron goes with it. A real vacancy may take a lower charge than that.", "The potential's own figures come from structures that the learned potential PET-MAD relaxed and DFT didn't. The potential was trained on r²SCAN, and has no notion of charge.", "Within one search, any second potential only recalculates the energies, with no atom moved, and its figures aren't given here.", "An element's sites are numbered in the order in which the structure lists them.", "The search follows a limited number of forms and hops, and can miss a lower path.", "Fixed settings of the search for hops, unless a run says otherwise: BFGS relaxes the defect's forms to 0.015 eV/Å or for 150 steps, whichever comes first. Each hop is first relaxed halfway along, in up to 5 of the roomiest ways past the atoms in between. Only hops that may bear on a barrier, and a few more, get a band, by one of those ways. Another way gets one only if its middle lies below that band's top, so a lower way can be missed. A band starts with 5 to 9 images between its ends, and has springs of 1 eV/Å² and the improved tangent. FIRE moves it to 0.3 eV/Å or for 25 steps, and then, with its top image climbing and looser limits for the others, to 0.04 eV/Å or for 80 steps. A band that passes a resting place is split there. A top image that hasn't settled is then moved on its own, by BFGS. A hop is given up if its ends relax to other places, if over 0.12 eV/Å is left on its top image, or if an atom jumps over 2.2 Å between images. In a larger cell BFGS relaxes each form and saddle to 0.01 eV/Å or for 110 steps, with a saddle kept from moving along its unstable mode, or along its band if none is found. It counts as lost there if its fastest atom's distance to one of its 4 nearest neighbours changes by over 0.3 Å. Any band still running 120 minutes into the search is stopped, and so is any relaxation at 180 minutes.", "Fixed settings of the denser bands in PET-MAD: up to 12 hops that still have no saddle, and may decide the easiest path or the barrier that was asked for, get such bands from two starts, and keep the lower. Those have 7 to 35 images between their ends, whatever number the run has set, and springs of 5 eV/Å². FIRE moves them whole for up to 250 steps, and only then do their top images climb, by BFGS. They are given up 220 minutes into the search, and in this potential the search's other two limits on time are 180 minutes longer than usual.", "Fixed settings of DFT's correction of a hop: it takes up to 10 quasi-Newton steps, which start from the potential's force constants and move no atom over 0.2 Å. They end once the next is predicted to change the energy by under 0.02 eV, or 0.06 after the last that is allowed, and that change is added. A saddle whose first forces reach 0.15 eV/Å (rms) is also tested by a step off it, if any step is left.", "The values leave out spin–orbit coupling.", "The remaining notes are on the crystal's structure and ground state.", "The gap in r²SCAN is typically 20 to 30% too narrow, by our tests."], "caution": "Some of these results are doubtful; see the notes after them.", "values": {"barrier_in_all_three_directions_eV": 2.98, "hops_calculated_in_DFT": [{"between": "Y1 and Y2", "length_Å": 3.66, "saddle_above_the_lowest_form_eV": 2.64}, {"between": "Y2 and Y2", "length_Å": 3.75, "saddle_above_the_lowest_form_eV": 2.98}, {"between": "Y1 and Y2", "length_Å": 3.78, "direction": "along ⟨111⟩", "saddle_above_the_lowest_form_eV": 3.5}], "neighbours_of_the_moving_ion": {"at_the_limiting_saddle": "3 O at 2.04 to 2.17 Å", "nearest_other_atom_there": "O at 2.52 Å", "nearest_O_there_had_they_not_moved": "1.45 to 2.32 Å", "nearest_O_when_it_is_on_its_lattice_site": "7 at 2.20 to 2.47 Å"}, "by_the_learned_potential_alone": {"barrier_in_all_three_directions_without_size_correction_eV": null, "energies_along_the_limiting_hop_without_size_correction_eV": [0.5, 0.7, 1.25, 2.87, 2.42, 1.91, 1.15, 0.72, 0.52], "limiting_hop_bows_by_Å": 0.5}}, "structure": {"cell": {"a": 7.422, "b": 10.495, "c": 7.462}, "sites": [["Y", "4a", 0, 0, 0], ["Y", "8g", 0.2343, 0.2656, 0.25], ["Sb", "4b", 0, 0.5, 0], ["O", "4c", 0, 0.1376, 0.25], ["O", "4c", 0, 0.4322, 0.25], ["O", "4c", 0, 0.8703, 0.25], ["O", "16h", 0.1959, 0.3755, 0.5299]], "relaxed_in": "r²SCAN", "starting_structure": "a calculated one from the Materials Project"}, "ground_state": {"method": "r²SCAN", "program": "dft", "energy_above_hull_meV_per_atom": 0, "magnetic_order": "none"}, "notes_on_the_results": {"notes": ["As the potential relaxes it in this supercell, without DFT, the vacancy is lowest at Y1. It is 0.50 eV higher at Y2.", "The barrier isn't corrected for the strain between the defect and its periodic copies, which is often worth 0.1 eV. The potential's correction, from a cell of 176 atoms (12.9 Å), wasn't applied, since its energies shift there against each other by up to 0.28 eV, which is more than strain would explain, so the cell's size may matter more than usual. With the larger cell's energies, the potential's own barrier would go from 2.87 to 2.94 eV. No elastic band was run there, and its forms and saddles were only relaxed again, so one of them may have turned into another. By a sum over point charges, the charge's interaction with its copies makes the barrier too high by about 1.4 eV divided by the static permittivity, which wasn't calculated.", "On the potential's vacancy and saddle, r²SCAN found forces of 0.20 eV/Å (rms). Relaxing them in r²SCAN moved atoms by up to 0.10 Å. That took 1 step for the vacancy and 2 steps for the saddle.", "Of 8 candidate hops, the potential has a finished band for 6. The search dropped 2 of the 8 beforehand, for lying over about 5 eV halfway or for sliding to another resting place. With no correction for the cell's size, it has the limiting hop's top at 2.87 eV. The lowest hops that this calculation left to the potential are one from Y2 to Y2, of 3.94 Å along a, with its top at 2.85 eV; one from Y1 to Y1, of 3.73 Å along c, at 3.17 eV; one from Y2 to Y2, of 3.48 Å along a, at 3.72 eV.", "The easiest path, which crosses the crystal along c, takes 2.64 eV, by a calculation that rests partly on structures which only the potential relaxed.", "The potential's own barrier has no value, since the vacancy's forms shift against each other by 0.22 eV between supercells of 88 and 176 atoms. Taken as they stand, its energies give 2.87 eV in this supercell.", "The remaining notes are on the crystal's structure and ground state.", "Learned potentials relaxed some other structures of this formula and put them higher, and DFT didn't calculate them, so one may still be lower."]}, "run_times": {"this_property": ["The learned potential PET-MAD, relaxations and nudged elastic bands for a vacancy's hops, then single points of the smaller cell in PET-OMat (87 atoms, at least 6 paths, minima and saddles relaxed again with 175 atoms): 20 min on 16 vCPUs (AMD EPYC).", "The learned potential PET-MAD, finite-difference Hessian to precondition DFT's steps, 4 runs (87 atoms): 2.0 to 2.4 min each on 4 vCPUs (AMD EPYC), summing to 8.5 min.", "r²SCAN single point, 12 runs (87 atoms, 1 k-point, charged cell): 23 to 35 s each on 4 vCPUs (AMD EPYC), summing to 5.7 min.", "Together these used 6.3 vCPU-hours."]}}